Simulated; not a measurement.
{"formula": "Rb3CeNp3S8", "space_group": "R-3m", "property": "magnetic ground state among collinear orders", "method": {"name": "r²SCAN+rVV10", "program": "dft", "known_error": "On compounds of Ce, Yb and the actinides in our tests, it told rightly whether a magnet has a net moment or is an antiferromagnet in 29 of 41, and gave moments to 30 of 43 that have no magnetic order."}, "notes": ["The moments are spins alone, and a site's is that within a sphere whose radius is about 0.4 of its atom's shortest bond.", "A label such as S1 counts that element's sites, in the structure's order.", "The values with spin–orbit coupling rest on a further run, with no atom moved and the spins started along c. All the others leave it out. A small change in Ce's spin doesn't show that the coupling matters little.", "The polarisation is averaged over about 0.1 eV.", "r²SCAN leaves the 4f electron of trivalent Ce at the Fermi level, which can make an insulator a metal. A partly filled 4f shell has several states in r²SCAN, and a calculation can end in one that is up to 0.1 eV per atom above the lowest.", "A partly filled 5f shell has several states in r²SCAN, and a calculation can end in one that is up to 0.1 eV per atom above the lowest, with another gap and another ranking of the magnetic orders.", "The moments on neptunium are the spins alone, without the orbital moment, which opposes the spin and is usually as large or larger. The real moments on neptunium, and their order, may be quite different, or they may vanish.", "The fillings of the 5f orbitals in these states weren't compared, so some of the difference between them may not be a coupling of the spins.", "r²SCAN+rVV10 can give a metal moments that are too large, or that the real one lacks, and can choose the wrong order.", "The moment on Ce is the spin alone, without the orbital moment, which opposes the spin and is usually larger."], "caution": "Some of these results are doubtful; see the notes after them.", "values": {"magnetic_order": "ferromagnetic", "kind_of_order_is_decided_in_this_method": true, "net_moment_μB_per_formula_unit": 12.0, "magnetisation_T": 0.31, "site_moments_μB": {"Ce": 0.78, "Np": 3.48, "S1": -0.06, "S2": -0.05}, "spin_polarisation_at_fermi_level_percent": 100, "whole_band_gap_of_the_insulating_spin_eV": 3.13, "with_spin_orbit": {"sizes_of_spin_moments_μB": {"Ce": 0.8, "Np": 3.32}, "net_spin_moment_μB_per_formula_unit": 11.61}, "without_it_on_the_same_k_points": {"sizes_of_spin_moments_μB": {"Ce": 0.79, "Np": 3.48}, "net_spin_moment_μB_per_formula_unit": 12.0}, "list_of_orders": [{"order": "parallel spins", "energy_meV_per_magnetic_atom": 0}, {"order": "spins opposed in none of the Np–Np pairs at 4.12 Å and all of the Ce–Np pairs at 8.03 Å", "energy_meV_per_magnetic_atom": 22}, {"order": "parallel spins with another filling of the orbitals", "energy_meV_per_magnetic_atom": 23}]}, "structure": {"cell": {"a": 8.238, "c": 22.997}, "sites": [["Rb", "9d", 0.5, 0, 0.5], ["Ce", "3a", 0, 0, 0], ["Np", "9e", 0.5, 0, 0], ["S", "6c", 0, 0, 0.2689], ["S", "18h", 0.1657, 0.8343, 0.6028]], "relaxed_in": "r²SCAN+rVV10", "starting_structure": "a calculated one from the Alexandria database"}, "ground_state": {"method": "r²SCAN+rVV10", "program": "dft", "energy_above_hull_meV_per_atom": 14}, "notes_on_the_results": {"notes": ["By their coarse meshes of k-points, the list's energies can be several meV off.", "This is the lowest state found from 12 collinear starts. The list's distances and energies, per Ce or Np atom, are from rougher runs with fewer k-points, on the structure relaxed from parallel spins. The list leaves out further states, from +23 up.", "The ground state's Fermi level lies about 0.2 eV below a gap of about 0.5 eV, with 1 hole between them for every 15 atoms. It is a half-metal, with its gap in the minority spin. r²SCAN puts the filled 5f levels of neptunium too high and the empty ones too low, which can close a gap, and then makes its magnetic order and spin polarisation unreliable."]}}